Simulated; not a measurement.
{"formula": "ZrTaV2Ge2", "space_group": "P4mm", "property": "orbital make-up of the electronic states", "method": {"name": "r²SCAN, with Löwdin's projections of the states", "program": "our DFT code", "known_error": "In our tests on 61 crystals, our DFT code and VASP agreed within 0.05 eV on a centre and 1 point on a share nine times in ten, but another choice of orbitals often changes a share by 10 to 60% of itself, and typically moves a centre by 0.1 eV, or by 0.3 for an early metal's d and 0.7 for a metal's p."}, "notes": ["Our DFT code projects the states on free atoms' orbitals, made orthogonal by Löwdin's method, and our own script averages over energy, so counts and shares are approximate.", "A shell's centre is the mean energy of the middle 80% of its filled states, over all its element's atoms, and its marks are the means around their 10% and 90% points. Its count includes its share of the bonds, so a formally empty shell has one too.", "Energies are from the Fermi level, and states are counted down to −17 eV. A shell may have gaps between its marks, so its centre is a mean and needn't be a level. Weight in a distant band can pull a mark far out, and the centre too.", "Densities of states are of both spins, and are converged to about 5%, except beside narrow peaks and in dips. Those at the Fermi level are averaged over about 0.1 eV, so beside a steep edge they take in its tail.", "The rest of the states lies in shells that aren't named, such as most elements' outer s, or in no orbital, as between the atoms. Most metals' empty p shells aren't projected on, so their neighbours' counts and shares take in part of that weight.", "These states are calculated without spin–orbit coupling, which would split Ta 5d."], "caution": "The crystal's structure or ground state is in some doubt; see the notes after the results.", "structure": {"cell": {"a": 3.648, "c": 7.218}, "sites": [["Zr", "1a", 0, 0, 0], ["Ta", "1b", 0.5, 0.5, 0.2734], ["V", "2c", 0.5, 0, 0.6308], ["Ge", "1a", 0, 0, 0.379], ["Ge", "1b", 0.5, 0.5, 0.8854]], "relaxed_in": "r²SCAN", "starting_structure": "a calculated one from the Open Quantum Materials Database"}, "values": {"filled_shells": {"Zr 4d": {"electrons_per_atom": 3.2, "centre_eV": -2.39, "lower_mark_eV": -6.5, "upper_mark_eV": -0.7}, "Ta 5d": {"electrons_per_atom": 4.1, "centre_eV": -2.39, "lower_mark_eV": -6.0, "upper_mark_eV": -0.7}, "V 3d": {"electrons_per_atom": 4.0, "centre_eV": -1.8, "lower_mark_eV": -4.0, "upper_mark_eV": -0.6}, "Ge 4s": {"electrons_per_atom": 1.3, "centre_eV": -9.67, "lower_mark_eV": -10.6, "upper_mark_eV": -7.3}, "Ge 4p": {"electrons_per_atom": 3.1, "centre_eV": -3.59, "lower_mark_eV": -5.5, "upper_mark_eV": -1.8}}, "states_at_the_fermi_level_per_eV_per_atom": 0.42, "mean_states_per_eV_per_atom_in_ranges_from_the_fermi_level": {"−1.5 to 0 eV": 0.69, "−0.3 to 0 eV": 0.43, "0 to 0.3 eV": 0.35, "0 to 1.5 eV": 0.64}, "shares_at_the_fermi_level_percent": {"V 3d": 45, "Ta 5d": 25, "Zr 4d": 20, "Ge 4p": 5, "the rest": 4}, "states_at_the_fermi_level_per_eV_per_atom_of_its_element": {"Zr 4d": 0.5, "Ta 5d": 0.63, "V 3d": 0.56, "Ge 4s": 0.003, "Ge 4p": 0.067}}, "ground_state": {"method": "r²SCAN", "program": "our DFT code", "energy_above_hull_meV_per_atom": 23, "magnetic_order": "antiferromagnetic"}, "notes_on_the_results": {"notes": ["Within 1.5 eV of the Fermi level the density of states, per eV and atom and averaged over about 0.1 eV, is highest (1.19) at the lower end of that range. Within 1.5 eV of the Fermi level it is lowest (0.33) at +0.20 eV.", "The remaining notes are on the crystal's structure and ground state.", "Only some starts reach its moments, and DFT often gives such a metal moments that the real one lacks, so this one's may not be real."]}, "run_times": {"this_property": ["Our DFT code, r²SCAN single point with density of states, 2 runs (6 atoms, 2,916-point k-mesh for the density of states, spin-polarised): 86 s (500 k-points) and 2.0 min (1,800 k-points) on 16 vCPUs (AMD EPYC)."]}}